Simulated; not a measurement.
{"formula": "Sc4NiZn", "space_group": "F-43m", "property": "electric field gradients and quadrupole couplings", "method": {"name": "r²SCAN", "program": "our DFT code", "known_error": "In our tests on 74 crystals, none a known magnet or with a U, 83 quadrupole couplings lay typically 10% from the measured ones, but small ones can be far off, and in four salts with nearly degenerate d orbitals Fe's Mössbauer splittings were mostly 1.6 to 3 times too large."}, "notes": ["The gradients are for atoms at rest. Vzz is the tensor's principal value of largest size. A coupling is the size of eQVzz/h, for the isotope's tabulated quadrupole moment Q (Stone, IAEA, INDC(NDS)-0833, 2021). A site's number counts its element's sites in the structure's order.", "The gradient at Ni is less sure than the known error says. In our repeats of gradients over 0.3 × 10²¹ V/m² that passed our other checks, our DFT code's and VASP's sizes differed by over a quarter at 17 of 48 sites of Ni and 12 of 44 of Ir, against 4% of all others.", "The gradients are those of the magnetic state, whose order, uneven filling of the orbitals or slight distortion can give a site a gradient or an asymmetry that the structure's symmetry forbids. Where it makes a site's atoms differ, the largest is given. An NQR line leaves out the hyperfine field of that order, which would split it."], "caution": "Some of these results are doubtful; see the notes after them.", "values": {"sites": {"Sc1": {"Vzz_1e21_V_per_m2": 0.03}, "Sc2": {"Vzz_1e21_V_per_m2": 0.64, "asymmetry": 0.59, "Vzz_axis": "along ⟨110⟩ (towards a neighbouring Zn)", "isotope": "45Sc", "quadrupole_coupling_size_MHz": 3.42, "highest_NQR_line_MHz": 0.707}, "Sc3": {"Vzz_1e21_V_per_m2": -2.77, "asymmetry": 0.13, "Vzz_axis": "along ⟨110⟩", "isotope": "45Sc", "quadrupole_coupling_size_MHz": 14.7, "highest_NQR_line_MHz": 3.15}, "Ni": {"Vzz_1e21_V_per_m2": 8.07, "asymmetry": 0.0, "isotope": "61Ni", "quadrupole_coupling_size_MHz": 31.6, "highest_NQR_line_MHz": 15.8}, "Zn": {"Vzz_1e21_V_per_m2": 0.53, "asymmetry": 0.0, "isotope": "67Zn", "quadrupole_coupling_size_MHz": 1.56, "highest_NQR_line_MHz": 0.468}}}, "structure": {"cell": {"a": 12.361}, "sites": [["Sc", "16e", 0.1048, 0.1048, 0.1048], ["Sc", "24f", 0.3137, 0, 0], ["Sc", "24g", 0.5604, 0.25, 0.25], ["Ni", "16e", 0.8949, 0.8949, 0.8949], ["Zn", "16e", 0.3289, 0.3289, 0.3289]], "relaxed_in": "r²SCAN", "starting_structure": "a calculated one from the Alexandria database"}, "ground_state": {"method": "r²SCAN", "program": "our DFT code", "energy_above_hull_meV_per_atom": 7, "magnetic_order": "ferromagnetic", "kind_of_order_is_decided_in_this_method": false}, "notes_on_the_results": {"notes": ["At Ni and Zn, a coarser mesh of k-points may change the gradient by up to a quarter, or by 0.04 × 10²¹ V/m² where it is small.", "At Sc1 the asymmetry comes out as 0.00, with Vzz along ⟨111⟩, and 45Sc's coupling and highest NQR line as 0.145 and 0.031 MHz. Only Vzz is given as a value, and it shows only that the gradient is near zero, since in a metal so small a one may be mostly the k-mesh's noise.", "The remaining notes are on the crystal's structure and ground state.", "The magnetic order is undecided, since the lowest states are too close to rank with confidence. DFT often gives a metal weak moments that the real one lacks, so this one's may not be real."]}, "run_times": {"this_property": ["Our DFT code, r²SCAN single point with electric field gradients, 2 runs (24 atoms, spin-polarised): 49 s (432 k-points) and 80 s (6×6×6 k-mesh) on 16 vCPUs."]}}